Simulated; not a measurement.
{"material": "amorphous SiO₂/largely crystalline HfO₂ with an oxide layer of 50% B and 50% Ca", "family": "dipole layers between amorphous silica and largely crystalline hafnia", "design": {"dopant": "Ca", "codopant": "B", "share": 50}, "added_cations_1e14_per_cm2": {"B": 3.63, "Ca": 3.63}, "method": "Learned potentials made this structure. NEP89 quenched the two films, and PET-MAD relaxed them, and then, with every mass set to 25 u, melted the middle of the stack at 5000 K, held it at 3200 K for 4.5 ps, cooled it to 1400 K in 9 ps and then to 100 K, and relaxed it. r²SCAN at 500 eV (PAW, Γ point, dipole correction) then relaxed it for up to 12 steps, towards 0.12 eV/Å. Atoms tagged 0 stayed where the potentials put them, and those tagged 2 moved as one body. The undoped stacks' and crystalline oxides' values were calculated beforehand in the DFT code, with the same PAW files. A threshold shift is the vacuum step of a blank, which is the same stack with a layer of HfO₂, less this stack's.", "check_against_measurements": "This method missed its check: for six elements, differences between mean shifts were 0.32 V off, where 0.25 was allowed and predicting no change gives 0.44. That supports a large change's direction, and not its size. The other quantities are unchecked. No measured shift was compared for B. No measured shift was compared for Ca.", "limits": "There is no silicon channel, gate metal or fixed charge, and the layer was put at the interface by hand. The potentials have no explicit long-range electrostatics. PET-MAD's energies favour large dipoles more than r²SCAN's do, so it probably exaggerates differences between layers. The slab's free faces can set its gap. The melt's height is fixed by an assumed volume for each oxide, which the added thickness mostly repeats.", "note": "This is one small glass. Its step scatters from glass to glass by 0.6 to 1.2 V, depending on the layer, so only the mean of many is a prediction. A state's shares are as the DFT code divides it among the atoms, and another division would give other shares.", "zero_of_the_shifts": "The blank only adds HfO₂ to HfO₂, which should shift nothing, yet its vacuum step lies 0.26 ± 0.05 V from that of the stack with no layer, for an unknown cause. So the zero of these shifts is unsure by about that much, and those from the blank were mostly more negative than the measured ones.", "threshold_shift_of_all_cells_V": {"mean": -0.657, "standard_error": 0.076, "cells": 128, "mean_from_the_stack_with_no_layer": -0.392}, "r2SCAN": {"vacuum_step_hafnia_less_silica_eV": -0.382, "slab_gap_eV": 3.873, "highest_filled_state_shares": {"Si": 0.01, "O": 0.92, "Hf": 0.0, "B": 0.04, "Ca": 0.03}, "lowest_empty_state_shares": {"Si": 0.0, "O": 0.39, "Hf": 0.61, "B": 0.0, "Ca": 0.0}, "threshold_shift_V": -0.014, "largest_force_left_eV_per_angstrom": 0.102, "dopants": {"B": {"effective_coordination_number": 2.84, "oxygen_bond_angstrom": 1.375, "share_of_its_oxygens_on_Si": 0.18, "share_of_its_oxygens_on_Hf": 0.45}, "Ca": {"effective_coordination_number": 4.82, "oxygen_bond_angstrom": 2.354, "share_of_its_oxygens_on_Si": 0.59, "share_of_its_oxygens_on_Hf": 0.35}}, "Si_O_Si_bridges": 42, "oxygens_on_one_Si": 12, "O_O_bonds": 0}, "structure_from_the_learned_potentials": {"cell_angstrom": [10.5, 10.5, 30.0], "elements": "Si O O Si Si Si Si O O Si Si O Si O O O O O O Si O O Si O O O O Si O Si O Si O O O O O O Si O O O Si O Si O Si Si O Si O Si Si O O Si O O O O O O O Si O Si O O O O O O O O O O Hf O O O O O O Hf Hf O Hf Hf Hf Hf O Hf O O Hf Hf Hf O O O O O O Hf Hf O O O O O O O Hf O O Hf O O O O O Hf O Hf O O O O O O O Hf O Hf O Hf Hf O O O Hf O Hf Hf B B O Ca O B O O B O O Ca O Ca O O Ca O", "tags": "111001111100101010001101100110101000101010111000011100101001101101110101111211211211111112111211211121221121112122111221211122121221121121112211111111111111111111", "positions_angstrom": [[10.129, 8.834, 14.294], [4.054, 3.975, 11.186], [3.442, 7.749, 11.51], [3.596, 3.694, 6.841], [5.059, 10.08, 8.661], [8.616, 4.919, 11.843], [3.489, 2.705, 16.4], [4.705, 3.707, 16.81], [1.599, 0.207, 11.618], [1.954, 7.212, 11.653], [6.963, 6.134, 8.428], [6.933, 4.547, 8.719], [0.391, 9.68, 11.267], [4.485, 0.013, 5.45], [2.684, 2.288, 12.692], [4.47, 0.942, 7.965], [1.098, 8.838, 14.986], [0.477, 1.61, 8.108], [4.698, 9.013, 7.513], [1.615, 8.083, 7.3], [3.844, 4.515, 13.856], [10.224, 5.853, 9.546], [4.222, 6.594, 6.794], [10.199, 4.478, 11.62], [7.815, 3.807, 10.965], [10.227, 4.294, 7.45], [6.672, 10.283, 8.827], [4.491, 8.938, 11.503], [4.061, 10.346, 12.296], [5.058, 1.201, 6.448], [10.32, 3.817, 17.382], [3.952, 9.093, 6.049], [10.154, 10.374, 9.992], [4.401, 7.62, 5.513], [2.312, 8.982, 6.091], [0.42, 6.954, 7.227], [3.516, 1.545, 15.361], [8.428, 6.353, 7.726], [4.227, 3.035, 9.865], [5.656, 6.439, 7.536], [0.952, 8.214, 10.854], [4.059, 3.789, 8.388], [2.983, 1.007, 11.688], [3.37, 1.67, 10.255], [7.163, 3.217, 9.595], [4.502, 2.638, 5.997], [7.608, 0.792, 7.928], [0.862, 3.185, 7.925], [8.03, 2.126, 8.8], [7.262, 7.733, 11.138], [1.597, 7.163, 13.216], [0.714, 4.885, 10.383], [9.959, 5.845, 7.966], [2.048, 3.235, 6.825], [8.093, 9.092, 11.284], [10.395, 0.1, 8.362], [6.842, 7.181, 9.671], [1.39, 3.783, 9.352], [3.802, 5.15, 6.192], [4.461, 9.528, 10.008], [6.974, 6.536, 15.557], [8.996, 0.065, 7.499], [5.21, 2.318, 12.978], [4.046, 3.388, 12.762], [0.916, 9.347, 8.101], [2.316, 7.808, 14.565], [5.757, 2.526, 9.888], [5.876, 8.202, 11.926], [6.688, 1.162, 6.612], [1.9, 5.742, 11.009], [2.917, 7.122, 7.709], [8.166, 6.472, 11.689], [0.833, 7.692, 20.109], [9.748, 2.322, 19.427], [9.06, 7.487, 20.732], [6.813, 0.224, 24.55], [8.584, 5.363, 15.115], [6.282, 1.901, 19.702], [8.743, 6.0, 22.909], [1.438, 3.602, 19.992], [4.051, 2.538, 20.437], [10.007, 3.96, 22.168], [9.574, 6.216, 16.776], [7.921, 8.098, 16.384], [1.133, 2.684, 18.27], [6.29, 6.083, 21.57], [2.878, 0.118, 18.795], [6.189, 6.606, 19.49], [0.269, 2.327, 21.268], [5.341, 5.8, 23.419], [9.453, 5.251, 19.616], [5.629, 2.309, 21.702], [4.715, 7.158, 18.389], [3.654, 9.392, 23.377], [6.052, 10.256, 19.82], [10.383, 5.935, 21.55], [7.68, 7.578, 22.203], [4.07, 10.342, 20.46], [8.266, 1.867, 17.387], [2.483, 8.847, 18.272], [6.726, 4.802, 24.393], [9.198, 9.975, 15.122], [0.446, 7.501, 22.673], [5.573, 9.843, 23.359], [2.814, 7.134, 19.182], [6.529, 8.423, 20.504], [7.487, 2.667, 22.46], [3.507, 7.56, 20.996], [7.677, 7.188, 18.24], [3.922, 4.968, 19.607], [2.065, 2.463, 22.294], [2.041, 3.525, 16.376], [2.818, 0.535, 22.122], [6.139, 7.871, 23.529], [9.401, 1.544, 13.926], [0.953, 5.354, 16.351], [6.685, 4.547, 18.956], [6.459, 0.256, 21.742], [4.699, 4.087, 22.396], [4.954, 10.36, 17.938], [3.587, 6.532, 23.921], [2.98, 4.089, 21.293], [0.843, 0.768, 17.77], [9.881, 7.116, 18.728], [8.622, 9.258, 22.82], [9.966, 0.792, 22.264], [9.612, 8.792, 17.478], [8.978, 2.387, 24.499], [1.273, 6.132, 18.214], [1.914, 5.626, 21.887], [4.534, 1.278, 22.946], [9.397, 0.2, 18.131], [8.14, 4.544, 13.338], [8.255, 0.916, 23.38], [6.93, 1.784, 15.344], [10.266, 9.209, 21.531], [8.38, 4.043, 23.594], [9.387, 10.084, 19.92], [1.653, 0.81, 20.301], [7.235, 9.982, 18.081], [2.537, 7.659, 22.677], [1.532, 9.59, 22.425], [8.615, 3.78, 18.452], [4.985, 3.435, 18.819], [6.084, 9.93, 17.274], [7.818, 10.348, 11.873], [10.481, 4.681, 14.74], [7.376, 2.367, 12.964], [3.23, 2.093, 17.994], [7.633, 2.422, 16.249], [3.815, 8.292, 14.425], [7.715, 0.976, 11.259], [8.751, 0.395, 14.127], [10.221, 9.419, 12.761], [7.68, 10.387, 13.349], [5.174, 0.371, 14.429], [9.187, 7.54, 14.601], [4.679, 6.129, 15.181], [7.861, 3.846, 16.32], [6.25, 9.326, 16.075], [0.858, 2.643, 14.149], [2.367, 6.556, 15.635]]}, "structure_after_r2SCAN": {"cell_angstrom": [10.5, 10.5, 30.0], "elements": "Si O O Si Si Si Si O O Si Si O Si O O O O O O Si O O Si O O O O Si O Si O Si O O O O O O Si O O O Si O Si O Si Si O Si O Si Si O O Si O O O O O O O Si O Si O O O O O O O O O O Hf O O O O O O Hf Hf O Hf Hf Hf Hf O Hf O O Hf Hf Hf O O O O O O Hf Hf O O O O O O O Hf O O Hf O O O O O Hf O Hf O O O O O O O Hf O Hf O Hf Hf O O O Hf O Hf Hf B B O Ca O B O O B O O Ca O Ca O O Ca O", "tags": "111001111100101010001101100110101000101010111000011100101001101101110101111211211211111112111211211121221121112122111221211122121221121121112211111111111111111111", "positions_angstrom": [[10.246, 8.842, 14.28], [4.097, 3.99, 11.186], [3.52, 7.721, 11.484], [3.596, 3.694, 6.841], [5.059, 10.08, 8.661], [8.66, 4.92, 11.836], [3.65, 2.676, 16.346], [4.861, 3.68, 16.758], [1.658, 0.218, 11.601], [2.022, 7.212, 11.621], [6.963, 6.134, 8.428], [6.933, 4.547, 8.719], [0.461, 9.683, 11.25], [4.485, 0.013, 5.45], [2.772, 2.286, 12.687], [4.47, 0.942, 7.965], [1.232, 8.865, 14.942], [0.477, 1.61, 8.108], [4.698, 9.013, 7.513], [1.615, 8.083, 7.3], [3.93, 4.502, 13.855], [10.233, 5.857, 9.545], [4.222, 6.594, 6.794], [10.244, 4.487, 11.617], [7.869, 3.809, 10.949], [10.227, 4.294, 7.45], [6.672, 10.283, 8.827], [4.538, 8.935, 11.503], [4.111, 10.345, 12.288], [5.058, 1.201, 6.448], [10.48, 3.76, 17.332], [3.952, 9.093, 6.049], [10.192, 10.38, 9.995], [4.401, 7.62, 5.513], [2.312, 8.982, 6.091], [0.42, 6.954, 7.227], [3.702, 1.496, 15.333], [8.428, 6.353, 7.726], [4.251, 3.049, 9.865], [5.656, 6.439, 7.536], [1.038, 8.227, 10.82], [4.059, 3.789, 8.388], [3.045, 1.007, 11.68], [3.401, 1.683, 10.247], [7.178, 3.224, 9.595], [4.502, 2.638, 5.997], [7.608, 0.792, 7.928], [0.862, 3.185, 7.925], [8.03, 2.126, 8.8], [7.307, 7.732, 11.128], [1.672, 7.158, 13.185], [0.738, 4.896, 10.372], [9.959, 5.845, 7.966], [2.048, 3.235, 6.825], [8.166, 9.075, 11.261], [10.395, 0.1, 8.362], [6.858, 7.177, 9.673], [1.39, 3.783, 9.352], [3.802, 5.15, 6.192], [4.468, 9.526, 10.007], [7.115, 6.502, 15.527], [8.996, 0.065, 7.499], [5.301, 2.318, 12.942], [4.128, 3.381, 12.755], [0.916, 9.347, 8.101], [2.42, 7.804, 14.518], [5.778, 2.535, 9.893], [5.938, 8.223, 11.919], [6.688, 1.162, 6.612], [1.94, 5.749, 10.966], [2.917, 7.122, 7.709], [8.2, 6.465, 11.683], [1.015, 7.618, 20.056], [9.929, 2.247, 19.375], [9.244, 7.406, 20.681], [7.002, 0.144, 24.491], [8.701, 5.305, 15.117], [6.476, 1.825, 19.648], [8.932, 5.92, 22.851], [1.626, 3.518, 19.938], [4.24, 2.465, 20.379], [10.196, 3.88, 22.11], [9.723, 6.14, 16.745], [8.06, 8.06, 16.362], [1.303, 2.627, 18.205], [6.48, 5.995, 21.508], [3.045, 0.048, 18.724], [6.361, 6.534, 19.436], [0.459, 2.241, 21.211], [5.53, 5.72, 23.36], [9.631, 5.174, 19.56], [5.812, 2.244, 21.652], [4.896, 7.077, 18.317], [3.843, 9.312, 23.319], [6.222, 10.182, 19.769], [10.565, 5.849, 21.503], [7.869, 7.498, 22.145], [4.248, 10.274, 20.392], [8.468, 1.79, 17.316], [2.692, 8.765, 18.242], [6.915, 4.722, 24.334], [9.328, 9.996, 15.104], [0.635, 7.421, 22.615], [5.762, 9.763, 23.3], [3.0, 7.037, 19.14], [6.708, 8.351, 20.452], [7.676, 2.587, 22.401], [3.713, 7.479, 20.943], [7.845, 7.13, 18.203], [4.08, 4.895, 19.544], [2.254, 2.383, 22.236], [2.194, 3.481, 16.316], [3.007, 0.455, 22.063], [6.328, 7.791, 23.471], [9.507, 1.538, 13.861], [1.098, 5.306, 16.301], [6.851, 4.48, 18.908], [6.648, 0.176, 21.683], [4.888, 4.007, 22.337], [5.116, 10.322, 17.877], [3.776, 6.452, 23.863], [3.161, 4.004, 21.242], [1.022, 0.701, 17.722], [10.061, 7.052, 18.683], [8.811, 9.178, 22.762], [10.155, 0.712, 22.206], [9.792, 8.713, 17.412], [9.167, 2.307, 24.44], [1.448, 6.063, 18.161], [2.103, 5.546, 21.828], [4.723, 1.198, 22.887], [9.58, 0.12, 18.065], [8.206, 4.528, 13.331], [8.444, 0.836, 23.321], [7.077, 1.722, 15.308], [10.455, 9.14, 21.485], [8.569, 3.963, 23.536], [9.58, 9.998, 19.848], [1.833, 0.731, 20.257], [7.403, 9.914, 18.005], [2.726, 7.579, 22.618], [1.721, 9.51, 22.367], [8.788, 3.702, 18.422], [5.153, 3.369, 18.758], [6.238, 9.883, 17.212], [7.893, 10.332, 11.854], [10.603, 4.673, 14.685], [7.465, 2.353, 12.938], [3.4, 2.059, 17.939], [7.799, 2.348, 16.209], [3.918, 8.281, 14.338], [7.753, 0.953, 11.238], [8.862, 0.394, 14.1], [10.305, 9.409, 12.741], [7.795, 10.366, 13.329], [5.311, 0.303, 14.392], [9.326, 7.541, 14.599], [4.811, 6.159, 15.141], [8.008, 3.771, 16.289], [6.376, 9.269, 16.017], [0.933, 2.679, 14.058], [2.478, 6.559, 15.588]]}, "run_times": ["melt and quench of 2 cells with the learned potential PET-MAD, 64 runs (162 atoms): 2,116 to 6,489 s each on 4 vCPUs (AMD EPYC, Intel Xeon).", "r²SCAN relaxation, 128 runs (162 atoms): 113 to 1,052 s each on 16 vCPUs (AMD EPYC, Intel Xeon).", "HSE06 single point, 4 runs (162 atoms): 430 to 796 s each on 16 vCPUs (AMD EPYC, Intel Xeon)."]}